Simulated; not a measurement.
{"title": "HCl turning OH into H₂O, on bare monoclinic ZrO₂(001) (after 1 HCl)", "sort": "an anion's removal by an acid", "process": "chemical etching, by neutral molecules or atoms in a vacuum, with no ions, light or solvent", "equation": "*Zr + *OH + HCl(g) → *Zr–Cl + H₂O(g)", "notation": "A star marks an atom that is bound to the rest of the solid, a dot a dangling bond, and (g) one molecule or atom in the gas. A cation is written with every halogen that touches it, shared ones included, and without its other anions, so that isn't its valence.", "surface": "bare monoclinic ZrO₂(001). The surface had already been through *Zr + *O + HCl(g) → *Zr–Cl + *O–H. Each earlier step gave the lowest such product that a search found, whatever its barrier.", "molecules": ["HCl, hydrogen chloride"], "series": [{"series": "A molecule parts over two of the surface's atoms (the etchant: HCl; the proton's relay: none; the earlier steps: 1 × HCl on one anion; the atoms to which its halves are drawn: a cation and OH)", "what_changes": "the surface and its site", "here": "bare monoclinic ZrO₂(001); Zr and OH"}, {"series": "A molecule parts over two of the surface's atoms (the etchant: HX; the proton's relay: none; the surface: bare monoclinic ZrO₂(001); the earlier steps: 1 × HX on one O; the atoms to which its halves are drawn: Zr and OH)", "what_changes": "the halogen X", "here": "Cl"}], "method": {"slab": "The slab was cut from the bulk crystal, with 4 trilayers, of which the lowest is held. Its back is bare and relaxed. For this record DFT relaxed all but the 24 held atoms of the slab's 98 (Zr₃₂HO₆₄Cl), in a periodic cell of 10.26 by 10.46 Å at 90° (1.07 nm²) that is 27.5 Å high. The cell's sides and the held atoms' places were set beforehand, with our DFT code, another plane-wave PAW code.", "dft": "Plane-wave PAW DFT in VASP 6.6.1, with a cutoff of 500 eV, the Γ point alone, Gaussian smearing of 0.01 eV and a dipole correction. Each gas is one molecule in a box, at the same cutoff. The PAW datasets are VASP's Cl_h, H_GW, O_GW_new and Zr_sv_GW, whose projectors are applied in real space on slabs. Structures were converged on r²SCAN+rVV10's own forces, to 0.03 eV/Å unless a doubt says otherwise, by our optimiser, in which a learned potential only chooses the next point. Each energy is then a single point from a fresh start, with its total moment held at a whole number. Where a closed shell on a slab had orbitals that polarise easily, or a narrow gap, a start with opposed moments was tried too, and a triplet if that won, if the gap was narrow or, in r²SCAN+rVV10, if one atom had filled and empty levels close together. A molecule with a small gap was tried at other total moments. Other methods began from r²SCAN+rVV10's moments, and on a slab kept an open shell's total. The lowest state is given, and that search can miss a lower one. The values in HSE06-D3(BJ), rev-vdW-DF2 and RPBE are such single points on r²SCAN+rVV10's structures, and not those methods' own minima or saddles. RPBE has no dispersion term, so can put a state that dispersion binds, as it does a large adsorbed molecule, far too high. Short launches in RPBE start each run, seed its spins, and print the charges of r²SCAN+rVV10's orbitals, which they then hold still. Their energies and forces, of which VASP can warn, aren't used. HSE06's exact exchange is on VASP's coarser grid (PRECFOCK = Fast), which by an estimate puts about 1% of such cases off by 0.02 to 0.05 eV, or over 10% of a small value.", "search": "Paths were searched with the potential PET-MAD (PET-MAD-S 1.6, learned from r²SCAN without spin), with D3(BJ) added. From 2 choices of reacting atoms it relaxed 112 poses with the bonds half made, tried to climb from 16 of them to saddles, and drove the bonds from 10 other starts, and found 3 paths, repeats included. 2 of the lowest paths were then tried in DFT. The record gives one that runs downhill from the gas if there is one, and otherwise the lowest, preferring those without side reactions. Each saddle has a negative curvature in DFT, and was followed down on both sides. A lower path, or another reaction altogether, may exist. Any barrier between the gas and the path's start wasn't searched for in DFT. Beside those counts, a second search from 34 new starts, with another learned potential, offered DFT no further path. The lowest product was also sought by a second search, from new starts.", "zero_point_terms": "They are harmonic, from the vibrations of 15 atoms at and around the reacting bonds, with all the others held. DFT's are from central differences of 0.03 Å, which soften the turning of an X–H, so that a free H₂'s or HF's reads up to about 200i cm⁻¹. "}, "known_errors": ["This sort of step hasn't been checked against measurements. Where 17 saddles from the same search were set against experiments, mostly for small molecules on silicon and metals, r²SCAN+rVV10's energy from the gas was off by 0.38 eV on average (70% of their mean size), and too low in 16. These checks, and any counts of repeated searches, are from calculations in our DFT code, another code. The quickest 26 of 28 steps that were searched afresh in both codes had the same sort of outcome, though in one a search found only a part of the path. Their r²SCAN+rVV10 barriers and other energies differed by a mean 0.018 eV (under 2%), and by at most 0.05 eV but for two reaction energies (0.13 and 0.28 eV), whose searches probably found different products. The other 2 weren't compared.", "In a random 44 steps with a whole barrier, a harder search from another seed moved that by a mean 0.04 eV (3%), and lowered no highest saddle by over 0.05 eV, but in two it found only a barrier 0.3 or 0.5 eV (5 or 48%) higher. Of eight with a partial or stray path, it lowered one by 1.05 eV (75% of those barriers' mean). Of 11 with no barrier, it gave a saddle in one. ", "Energies are electronic ones, extrapolated to no smearing, with no zero-point, thermal or entropy terms and no spin–orbit coupling. They hold for this slab and coverage, and the slab's size wasn't varied for this case.", "A surface that earlier steps prepared may not be in its lowest form. "], "doubts": ["Some of these results are doubtful; see the notes after them."], "reacting_bonds": {"mechanism_searched": "The molecule's Cl goes to Zr. Its H goes to OH, which leaves as H₂O.", "site_and_mechanism": "over two bonded atoms", "bonds_to_form": ["Zr81–Cl99", "O89–H100"], "bonds_to_break": ["Cl99–H100"], "bonds_free_to_break_or_stay": ["O89–Zr81", "O89–Zr86"]}, "outcome": "Two saddles were found on the path. The step's largest rise is from intermediate 1 to the products apart. Once what leaves is taken away, Cl97 moves by 2.1 Å and bonds to Zr81. No path with both motions was calculated, and one may rise higher.", "values": [{"quantity": "barrier", "definition": "The energy of saddle 1 less that of the path's start. It's the path's largest rise from a minimum to a later saddle. Each method takes its own largest such value, among the sound states that it calculated, so in HSE06-D3(BJ), rev-vdW-DF2 and RPBE it's from intermediate 1 to saddle 2.", "eV": {"r²SCAN+rVV10": 0.39, "HSE06-D3(BJ)": 0.47, "rev-vdW-DF2": 0.38, "RPBE": 0.46}, "agreement": "The slab's 3 methods with dispersion span 0.09 eV, or 23% of r²SCAN+rVV10's value.", "zero_point_term_to_add_eV": {"r²SCAN+rVV10": -0.03}}, {"quantity": "saddle's energy from the gas", "definition": "The energy of saddle 1 less that of the reactants apart. It's negative where the saddle lies below the gas's level. Each method takes its own largest such value, among the sound states that it calculated, so in HSE06-D3(BJ), rev-vdW-DF2 and RPBE it's from the reactants apart to saddle 2.", "eV": {"r²SCAN+rVV10": -0.24, "HSE06-D3(BJ)": -0.3, "rev-vdW-DF2": -0.17, "RPBE": 0.22}, "agreement": "The slab's 3 methods with dispersion agree on the sign, and span 0.13 eV, or 54% of r²SCAN+rVV10's value. RPBE, without dispersion, has the opposite sign to r²SCAN+rVV10.", "zero_point_term_to_add_eV": {"r²SCAN+rVV10": 0.02}}, {"quantity": "reverse barrier", "definition": "The energy of saddle 1 less that of intermediate 1. It's the largest such rise on the way back from the path's end.", "eV": {"r²SCAN+rVV10": 0.41, "HSE06-D3(BJ)": 0.45, "rev-vdW-DF2": 0.36, "RPBE": 0.39}, "agreement": "The slab's 3 methods with dispersion span 0.09 eV, or 22% of r²SCAN+rVV10's value.", "zero_point_term_to_add_eV": {"r²SCAN+rVV10": -0.1}}, {"quantity": "largest rise", "definition": "Each method's own largest rise from one state to a later one, between the reactants and the products, among the states that it calculated. In r²SCAN+rVV10 it's from intermediate 1 to the products apart.", "eV": {"r²SCAN+rVV10": 0.51, "HSE06-D3(BJ)": 0.51, "rev-vdW-DF2": 0.44, "RPBE": 0.48}, "agreement": "The slab's 3 methods with dispersion span 0.07 eV, or 14% of r²SCAN+rVV10's value.", "zero_point_term_to_add_eV": {"r²SCAN+rVV10": -0.07}}, {"quantity": "adsorption energy", "definition": "The energy of the path's start less that of the reactants apart. It's negative where the gas binds, before it reacts. Only places near the reacting sites were searched.", "eV": {"r²SCAN+rVV10": -0.63, "HSE06-D3(BJ)": -0.61, "rev-vdW-DF2": -0.54, "RPBE": -0.01}, "agreement": "The slab's 3 methods with dispersion agree on the sign, and span 0.09 eV, or 14% of r²SCAN+rVV10's value.", "zero_point_term_to_add_eV": {"r²SCAN+rVV10": 0.05}}, {"quantity": "reaction energy", "definition": "The energy of the products apart less that of the reactants apart. It's negative where the step releases energy. The surface after was relaxed from this path's end, and may not be in its lowest form.", "eV": {"r²SCAN+rVV10": -0.14, "HSE06-D3(BJ)": -0.25, "rev-vdW-DF2": -0.12, "RPBE": -0.11}, "agreement": "The slab's 3 methods with dispersion agree on the sign, and span 0.13 eV, or 93% of r²SCAN+rVV10's value. RPBE, without dispersion, has the same sign as r²SCAN+rVV10.", "zero_point_term_to_add_eV": {"r²SCAN+rVV10": 0.05}}, {"quantity": "reaction energy before anything leaves", "definition": "The energy of the path's end less that of the reactants apart.", "eV": {"r²SCAN+rVV10": -0.3, "HSE06-D3(BJ)": -0.31, "rev-vdW-DF2": -0.21, "RPBE": 0.23}, "agreement": "The slab's 3 methods with dispersion agree on the sign, and span 0.10 eV, or 33% of r²SCAN+rVV10's value. RPBE, without dispersion, has the opposite sign to r²SCAN+rVV10.", "zero_point_term_to_add_eV": {"r²SCAN+rVV10": 0.13}}, {"quantity": "desorption energy of what leaves", "definition": "The energy of the products apart less that of the path's end. It includes the surface's relaxation afterwards, and no barrier to it was searched for.", "eV": {"r²SCAN+rVV10": 0.16, "HSE06-D3(BJ)": 0.06, "rev-vdW-DF2": 0.09, "RPBE": -0.34}, "agreement": "The slab's 3 methods with dispersion agree on the sign, and span 0.10 eV, or 62% of r²SCAN+rVV10's value. RPBE, without dispersion, has the opposite sign to r²SCAN+rVV10.", "zero_point_term_to_add_eV": {"r²SCAN+rVV10": -0.08}}], "rate_constants": {"about": "log₁₀ of rates in s⁻¹ over one saddle at one site, by harmonic transition-state theory. Each takes its method's energies, and r²SCAN+rVV10's quantum vibrations of the atoms that the zero-point terms cover, with those under 50 cm⁻¹ raised to that. The spread is that of the methods with dispersion. It isn't the whole error, since tunnelling, other paths, anharmonic motion and the other atoms' entropy are left out. None is given where a barrier is too low for the theory, or from a molecule that the method binds by under 3kT. They haven't been checked against measurements, and aren't rates of growth or etching.", "tables": [{"of": "From the gas over saddle 1. It's for a free site and an ideal gas at 1 Torr, and holds while adsorbed molecules mostly desorb again. None is given where they would mostly fill the site. In RPBE another of the path's rises is larger, so there the step can be slower than this.", "rates": [{"celsius": 250, "log10_per_second": {"r²SCAN+rVV10": 4.7, "HSE06-D3(BJ)": null, "rev-vdW-DF2": 4.3, "RPBE": 1.0}}, {"celsius": 600, "log10_per_second": {"r²SCAN+rVV10": 3.9, "HSE06-D3(BJ)": 4.3, "rev-vdW-DF2": 3.6, "RPBE": 1.6}, "spread_in_decades": 0.7}]}, {"of": "From the path's start over saddle 1. The molecule can desorb instead, so this doesn't rank gases by how readily they react. Another stretch of the step rises by more than this barrier, so the whole step can be slower. In HSE06-D3(BJ) and rev-vdW-DF2 another of the path's rises is larger, so there the step can be slower than this.", "rates": [{"celsius": 25, "log10_per_second": {"r²SCAN+rVV10": 6.0, "HSE06-D3(BJ)": 7.6, "rev-vdW-DF2": 6.9, "RPBE": null}, "spread_in_decades": 1.6}, {"celsius": 250, "log10_per_second": {"r²SCAN+rVV10": 8.5, "HSE06-D3(BJ)": 9.4, "rev-vdW-DF2": 9.0, "RPBE": null}, "spread_in_decades": 0.9}, {"celsius": 600, "log10_per_second": {"r²SCAN+rVV10": 9.8, "HSE06-D3(BJ)": 10.4, "rev-vdW-DF2": 10.1, "RPBE": null}, "spread_in_decades": 0.6}]}, {"of": "Backwards from intermediate 1 over saddle 1. The molecule can desorb instead, so this doesn't rank gases by how readily they react.", "rates": [{"celsius": 25, "log10_per_second": {"r²SCAN+rVV10": 7.2, "HSE06-D3(BJ)": 6.5, "rev-vdW-DF2": 8.1, "RPBE": null}, "spread_in_decades": 1.6}, {"celsius": 250, "log10_per_second": {"r²SCAN+rVV10": 9.6, "HSE06-D3(BJ)": 9.2, "rev-vdW-DF2": 10.1, "RPBE": null}, "spread_in_decades": 0.9}, {"celsius": 600, "log10_per_second": {"r²SCAN+rVV10": 10.9, "HSE06-D3(BJ)": 10.7, "rev-vdW-DF2": 11.2, "RPBE": null}, "spread_in_decades": 0.5}]}]}, "notes": ["A separate search over sites and conformers found no product of this equation alone that lies more than 0.05 eV below this path's."], "states": {"about": "All of these are r²SCAN+rVV10's, unless a key names another method. An atom's number is its place in the cell, and a bonded neighbour is any atom within about 1.3 times the sum of the covalent radii, which at a saddle can be a mere contact. Energies count from the surface before the step, with any arriving gas far away. An imaginary wavenumber is from DFT's curvature along a direction that the optimiser's model gave, so its size is roughly a lower limit. Stiff vibrations are the harmonic ones above 1300 cm⁻¹, of the atoms around the reacting bonds alone. A slab's gap and edges are those of the whole thin slab at its k-points, surface states and underside included, so they aren't the material's own. Where a molecule has no bound empty level, its LUMO is a state of its box. The dipole is the whole cell's, and is positive where its positive end is on top. Bader's charges are from VASP's smooth valence density, in basins that critic2 found, and in tests lay up to 0.23 e from those of our DFT code (about 6% of Si's, and 10% of H's). ", "in_order": [{"state": "the surface before the step", "is": "a minimum", "lengths_Å": {"O89–Zr81": 2.27, "O89–Zr86": 2.11}, "stiff_vibrations_per_cm": [3806], "bonded_neighbours_Å": {"Zr81": "O93 2.00, O79 2.06, O73 2.16, O69 2.20, O89 2.27, O65 2.29, Cl97 2.74", "Zr86": "O94 1.92, O78 2.00, O70 2.11, O89 2.11, O73 2.14", "O89": "H98 0.96, Zr86 2.11, Zr81 2.27"}, "bader_charges_e": {"Zr81": 2.65, "Zr86": 2.6, "O89": -1.34}, "gap_eV": {"r²SCAN+rVV10": 3.98, "HSE06-D3(BJ)": 5.07}, "band_edges_from_the_vacuum_eV": {"r²SCAN+rVV10": {"highest_filled": -7.42, "lowest_empty": -3.44}, "HSE06-D3(BJ)": {"highest_filled": -8.16, "lowest_empty": -3.1}}, "dipole_e_Å": -0.04}, {"state": "the arriving gas", "is": "a molecule of HCl", "lengths_Å": {"Cl99–H100": 1.28}, "stiff_vibrations_per_cm": [2979], "bonded_neighbours_Å": {"Cl99": "H100 1.28", "H100": "Cl99 1.28"}, "bader_charges_e": {"Cl99": -0.3, "H100": 0.3}, "homo_lumo_gap_eV": {"r²SCAN+rVV10": 7.79, "HSE06-D3(BJ)": 8.3}}, {"state": "the path's start", "is": "a minimum", "energy_eV": -0.63, "lengths_Å": {"Zr81–Cl99": 5.41, "O89–H100": 3.48, "Cl99–H100": 1.29, "O89–Zr81": 2.23, "O89–Zr86": 2.13}, "stiff_vibrations_per_cm": [2834, 3821], "bonded_neighbours_Å": {"Zr81": "O93 2.01, O79 2.07, O73 2.16, O69 2.19, O89 2.23, O65 2.28, Cl97 2.76", "Zr86": "O94 1.94, O78 2.01, O89 2.13, O73 2.14, O70 2.15, Cl99 2.87", "O89": "H98 0.96, Zr86 2.13, Zr81 2.23", "Cl99": "H100 1.29, Zr86 2.87", "H100": "Cl99 1.29"}, "bader_charges_e": {"Zr81": 2.65, "Zr86": 2.6, "O89": -1.34, "Cl99": -0.32, "H100": 0.36, "sum over the atoms from the gas": 0.04}, "gap_eV": {"r²SCAN+rVV10": 3.98, "HSE06-D3(BJ)": 5.07}, "dipole_e_Å": 0.16, "other_bonds_since_the_reactants": "Zr86–Cl99 formed"}, {"state": "saddle 1", "is": "a saddle", "energy_eV": -0.24, "lengths_Å": {"Zr81–Cl99": 4.26, "O89–H100": 1.59, "Cl99–H100": 1.36, "O89–Zr81": 2.12, "O89–Zr86": 2.29}, "angles_deg": {"H100–Cl99–Zr81": 34, "O89–Zr81–Cl99": 35, "Cl99–H100–O89": 144, "Zr81–O89–H100": 120, "Zr86–O89–H100": 80}, "stiff_vibrations_per_cm": [2022, 3152], "bonded_neighbours_Å": {"Zr81": "O93 1.99, O79 2.01, O89 2.12, O69 2.14, O73 2.16, O65 2.24", "Zr86": "O94 1.92, O78 2.01, O70 2.12, O73 2.15, O89 2.29, Cl99 2.74", "O89": "H98 0.99, Zr81 2.12, Zr86 2.29", "Cl99": "H100 1.36, Zr86 2.74", "H100": "Cl99 1.36"}, "bader_charges_e": {"Zr81": 2.65, "Zr86": 2.6, "O89": -1.37, "Cl99": -0.45, "H100": 0.44}, "gap_eV": {"r²SCAN+rVV10": 3.99, "HSE06-D3(BJ)": 5.07}, "dipole_e_Å": -0.29, "other_bonds_since_the_reactants": "Zr81–Cl97 parted"}, {"state": "intermediate 1", "is": "a minimum", "energy_eV": -0.65, "lengths_Å": {"Zr81–Cl99": 4.13, "O89–H100": 0.99, "Cl99–H100": 2.09, "O89–Zr81": 2.19, "O89–Zr86": 2.68}, "stiff_vibrations_per_cm": [1550, 2568, 3267], "bonded_neighbours_Å": {"Zr81": "O93 1.98, O79 1.99, O69 2.10, O73 2.13, O89 2.19, O65 2.24", "Zr86": "O94 1.92, O78 1.99, O73 2.13, O70 2.24, O89 2.68, Cl99 2.45", "O89": "H100 0.99, H98 1.03, Zr81 2.19, Zr86 2.68", "Cl99": "Zr86 2.45", "H100": "O89 0.99"}, "bader_charges_e": {"Zr81": 2.65, "Zr86": 2.56, "O89": -1.38, "Cl99": -0.66, "H100": 0.68}, "gap_eV": {"r²SCAN+rVV10": 3.96, "HSE06-D3(BJ)": 4.98}, "dipole_e_Å": -0.44, "other_bonds_since_the_reactants": "Zr86–Cl99 formed, and Zr81–Cl97 parted"}, {"state": "saddle 2", "is": "a saddle", "energy_eV": -0.27, "lengths_Å": {"Zr81–Cl99": 3.21, "O89–H100": 0.98, "Cl99–H100": 2.55, "O89–Zr81": 2.19, "O89–Zr86": 3.31}, "angles_deg": {"H100–Cl99–Zr81": 57, "O89–Zr81–Cl99": 65, "Cl99–H100–O89": 109, "Zr81–O89–H100": 122, "Zr86–O89–H100": 48}, "stiff_vibrations_per_cm": [1616, 2785, 3528], "bonded_neighbours_Å": {"Zr81": "O93 1.97, O79 2.01, O73 2.14, O69 2.16, O89 2.19, O65 2.28", "Zr86": "O94 1.94, O78 1.97, O73 2.10, O70 2.23, Cl99 2.46", "O89": "H100 0.98, H98 1.02, Zr81 2.19", "Cl99": "Zr86 2.46", "H100": "O89 0.98"}, "bader_charges_e": {"Zr81": 2.66, "Zr86": 2.56, "O89": -1.37, "Cl99": -0.68, "H100": 0.67}, "gap_eV": {"r²SCAN+rVV10": 3.99, "HSE06-D3(BJ)": 5.07}, "dipole_e_Å": -0.38, "other_bonds_since_the_reactants": "Zr81–Cl97 parted"}, {"state": "the path's end", "is": "a minimum", "energy_eV": -0.3, "lengths_Å": {"Zr81–Cl99": 3.14, "O89–H100": 1.0, "Cl99–H100": 2.9, "O89–Zr81": 2.21, "O89–Zr86": 3.22}, "stiff_vibrations_per_cm": [1645, 2879, 3081], "bonded_neighbours_Å": {"Zr81": "O93 1.98, O79 2.01, O73 2.14, O69 2.17, O89 2.21, O65 2.28, Cl99 3.14", "Zr86": "O94 1.95, O78 1.97, O73 2.08, O70 2.23, Cl99 2.46", "O89": "H100 1.00, H98 1.01, Zr81 2.21", "Cl99": "Zr86 2.46, Zr81 3.14", "H100": "O89 1.00"}, "bader_charges_e": {"Zr81": 2.66, "Zr86": 2.56, "O89": -1.38, "Cl99": -0.68, "H100": 0.68}, "gap_eV": {"r²SCAN+rVV10": 3.99, "HSE06-D3(BJ)": 5.07}, "dipole_e_Å": -0.41, "other_bonds_since_the_reactants": "Zr86–Cl99 formed, and Zr81–Cl97 parted"}, {"state": "the surface after the step", "is": "a minimum", "lengths_Å": {"Zr81–Cl99": 3.06}, "bonded_neighbours_Å": {"Zr81": "O93 1.98, O79 2.02, O73 2.13, O69 2.17, O65 2.31, Cl97 2.64, Cl99 3.06", "Zr86": "O94 1.92, O78 1.97, O73 2.13, O70 2.16, Cl99 2.46", "Cl99": "Zr86 2.46, Zr81 3.06"}, "bader_charges_e": {"Zr81": 2.61, "Zr86": 2.55, "Cl99": -0.68}, "gap_eV": {"r²SCAN+rVV10": 3.98, "HSE06-D3(BJ)": 5.07}, "band_edges_from_the_vacuum_eV": {"r²SCAN+rVV10": {"highest_filled": -7.97, "lowest_empty": -3.98}, "HSE06-D3(BJ)": {"highest_filled": -8.72, "lowest_empty": -3.65}}, "dipole_e_Å": -0.37, "other_bonds_since_the_reactants": "Zr86–Cl99 formed"}, {"state": "the leaving gas", "is": "a molecule of H₂O", "lengths_Å": {"O89–H100": 0.96}, "stiff_vibrations_per_cm": [1637, 3781, 3884], "bonded_neighbours_Å": {"O89": "H100 0.96, H98 0.96", "H100": "O89 0.96"}, "bader_charges_e": {"O89": -1.24, "H100": 0.62}, "homo_lumo_gap_eV": {"r²SCAN+rVV10": 7.2, "HSE06-D3(BJ)": 7.96}}]}, "structures": {"about": "Positions in Å of the reacting groups and the atoms that hold them, with the vacuum along +z. The minima and saddles are r²SCAN+rVV10's. The slab is periodic in its plane, so two bonded atoms may be printed a cell apart.", "the path's start": "O65 0.97 3.65 13.08; O69 2.99 1.34 13.35; O70 2.78 6.54 13.41; O73 3.33 4.01 13.79; O78 5.18 6.81 14.39; O79 0.34 1.56 14.33; Zr81 2.02 2.64 14.83; Zr86 3.72 5.64 15.12; O89 3.19 3.91 16.24; O93 2.81 1.17 15.95; O94 2.58 6.91 16.04; Cl97 0.22 4.10 16.31; H98 3.05 3.85 17.19; Cl99 5.12 6.12 17.59; H100 4.11 6.89 17.78", "saddle 1": "O65 1.01 3.62 13.06; O69 3.01 1.28 13.31; O70 2.75 6.49 13.42; O73 3.45 3.92 13.86; O78 5.12 6.81 14.44; O79 0.29 1.60 14.39; Zr81 2.03 2.54 14.74; Zr86 3.65 5.63 15.14; O89 2.20 4.15 16.12; O93 2.93 1.23 15.94; O94 2.58 6.95 16.04; Cl97 -0.40 4.74 17.25; H98 1.40 4.49 16.59; Cl99 4.62 4.56 17.47; H100 3.35 4.14 17.20", "saddle 2": "O65 1.03 3.56 13.03; O69 2.98 1.25 13.32; O70 2.84 6.47 13.38; O73 3.37 3.93 13.90; O78 5.17 6.90 14.40; O79 0.30 1.57 14.40; Zr81 2.04 2.52 14.79; Zr86 3.91 5.56 15.11; O89 1.13 4.03 16.07; O93 2.85 1.12 15.93; O94 2.55 6.65 15.98; Cl97 -1.14 4.66 17.57; H98 0.29 4.01 16.64; Cl99 4.01 3.90 16.92; H100 1.65 4.75 16.48", "the path's end": "O65 1.04 3.54 13.00; O69 2.98 1.26 13.33; O70 2.84 6.47 13.38; O73 3.37 3.94 13.88; O78 5.16 6.89 14.42; O79 0.30 1.59 14.41; Zr81 2.03 2.54 14.80; Zr86 3.90 5.54 15.10; O89 1.07 4.22 15.87; O93 2.82 1.13 15.94; O94 2.48 6.56 15.96; Cl97 -1.08 4.69 17.60; H98 0.42 4.13 16.63; Cl99 3.98 3.84 16.88; H100 1.51 5.10 16.04"}, "notes_on_the_results": {"doubts": ["The search met a form of the surface 0.24 eV below the one that it began from, and energies count from the lower. A state that doesn't share that form may be too high by about as much.", "Another proposed path, which might be lower, came to nothing in DFT. What stays took another site."]}, "run_times": ["search for the lowest product with the learned potential PET-MAD and D3(BJ), 2 runs (98 to 100 atoms): 229 to 474 s each on 16 vCPUs (AMD EPYC).", "r²SCAN+rVV10 relaxation in VASP, with the learned potential PET-MAD choosing the steps, 12 runs (96 to 100 atoms): 244 to 1,208 s each on 32 vCPUs (AMD EPYC, Intel Xeon).", "r²SCAN+rVV10 single point in VASP, after a rough start in RPBE, 17 runs (96 to 100 atoms): 202 to 316 s each on 32 vCPUs (AMD EPYC, Intel Xeon).", "r²SCAN+rVV10 relaxation of a molecule in VASP, with the learned potential PET-MAD choosing the steps, 2 runs (2 to 3 atoms): 57 to 99 s each on 8 vCPUs (AMD EPYC).", "r²SCAN+rVV10 single point of a molecule in VASP, after a rough start in RPBE, 2 runs (2 to 3 atoms): 91 to 116 s each on 8 vCPUs (AMD EPYC).", "relaxations with the learned potential PET-MAD and D3(BJ), 2 runs (97 to 98 atoms): 205 to 372 s each on 8 vCPUs (AMD EPYC, Intel Xeon).", "search for the step's paths with the learned potential PET-MAD and D3(BJ) (100 atoms): 1,823 s on 16 vCPUs (AMD EPYC).", "starts for a second search with the learned potential PET-MAD and D3(BJ) (100 atoms): 219 s on 8 vCPUs (AMD EPYC).", "searches for saddles and their ends with a learned potential, and not DFT (100 atoms): 53 s on one shared H100.", "r²SCAN+rVV10 search for saddles and their ends in VASP, with the learned potential PET-MAD choosing the steps (100 atoms): 11,658 s on 32 vCPUs (AMD EPYC).", "first guesses at the step's saddles with the learned potential PET-MAD and D3(BJ) (100 atoms): 292 s on 16 vCPUs (AMD EPYC).", "relaxations with a learned potential, and not DFT (97 atoms): 14 s on one shared H100.", "checks of the proposed structures with the learned potential PET-MAD and D3(BJ) (100 atoms): 38 s on 8 vCPUs (Intel Xeon).", "rev-vdW-DF2 single point of a molecule in VASP, after a rough start in RPBE, 2 runs (2 to 3 atoms): 48 to 53 s each on 8 vCPUs (AMD EPYC).", "RPBE single point of a molecule in VASP, after a rough start in RPBE, 2 runs (2 to 3 atoms): 22 to 26 s each on 8 vCPUs (AMD EPYC).", "HSE06-D3(BJ) single point of a molecule in VASP, after a rough start in RPBE, 2 runs (2 to 3 atoms): 33 to 37 s each on 8 vCPUs (AMD EPYC).", "rev-vdW-DF2 single point in VASP, after a rough start in RPBE, 7 runs (97 to 100 atoms): 204 to 324 s each on 16 vCPUs (AMD EPYC, Intel Xeon).", "RPBE single point in VASP, after a rough start in RPBE, 7 runs (97 to 100 atoms): 182 to 311 s each on 16 vCPUs (AMD EPYC, Intel Xeon).", "HSE06-D3(BJ) single point in VASP, after a rough start in RPBE, 7 runs (97 to 100 atoms): 512 to 827 s each on 32 vCPUs (AMD EPYC, Intel Xeon).", "r²SCAN+rVV10 force constants by finite differences in VASP, 7 runs (97 to 100 atoms): 5,699 to 12,313 s each on 32 vCPUs (AMD EPYC, Intel Xeon).", "r²SCAN+rVV10 force constants by finite differences in VASP, 2 runs (2 to 3 atoms): 337 to 359 s each on 8 vCPUs (AMD EPYC)."]}